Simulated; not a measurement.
{"formula": "Ga2TiF8", "space_group": "C2/m", "property": "infrared spectrum", "method": {"name": "r²SCAN+U (U = 1.4 eV on Ti), from the harmonic vibrations at Γ and the Born charges", "program": "dft", "known_error": "In our tests of r²SCAN on 200 measured infrared and Raman lines of 41 crystals, half of the frequencies were within 1.6% and nine in ten within 7%, soft ones worst, but no intensity was compared with a measurement."}, "notes": ["By symmetry, the optical modes are 9Ag + 6Bg, seen in Raman spectra alone; and 6Au + 9Bu, seen in infrared spectra alone.", "Only a few kinds of bond are examined in naming a mode's motion, so it may also stretch others.", "The lines are at their harmonic, transverse frequencies. Stability away from Γ wasn't calculated. Intensities are areas, averaged over directions and for a mole of the formula as it's written. A relative one has the largest as 100, and is null where symmetry forbids the line. Brackets give the direction of the field that is absorbed. Only the main shares of the kinetic energy are given.", "The remaining notes are on the crystal's structure and ground state.", "In our tests on five chlorides and bromides, the gap in r²SCAN with a U was up to 1.5 eV too narrow. We have tested no fluoride, whose gap may be several eV too narrow."], "values": {"infrared_active_lines": 15, "strongest_line_cm-1": 543, "its_intensity_km_per_mol": 1079, "total_intensity_km_per_mol": 5639, "highest_polar_longitudinal_frequency_cm-1": 681, "lines": [{"frequency_cm-1": 41, "symmetry": "Bg", "relative_intensity": null, "raman_active": true, "kinetic_energy": "F 96%"}, {"frequency_cm-1": 98, "symmetry": "Ag", "relative_intensity": null, "raman_active": true, "kinetic_energy": "F 83%, Ga 17%"}, {"frequency_cm-1": 112, "symmetry": "Bg", "relative_intensity": null, "raman_active": true, "kinetic_energy": "Ga 76%, F 24%"}, {"frequency_cm-1": 128, "symmetry": "Au (∥ b)", "relative_intensity": 26, "raman_active": false, "kinetic_energy": "F 78%, Ga 22%"}, {"frequency_cm-1": 130, "symmetry": "Bu (⊥ b)", "relative_intensity": 8, "raman_active": false, "kinetic_energy": "Ga 43%, F 39%, Ti 18%"}, {"frequency_cm-1": 142, "symmetry": "Bu (⊥ b)", "relative_intensity": 26, "raman_active": false, "kinetic_energy": "F 56%, Ga 38%"}, {"frequency_cm-1": 158, "symmetry": "Bg", "relative_intensity": null, "raman_active": true, "kinetic_energy": "F 89%"}, {"frequency_cm-1": 163, "symmetry": "Au (∥ b)", "relative_intensity": 36, "raman_active": false, "kinetic_energy": "F 82%, Ga 18%"}, {"frequency_cm-1": 175, "symmetry": "Ag", "relative_intensity": null, "raman_active": true, "kinetic_energy": "Ga 81%, F 19%"}, {"frequency_cm-1": 194, "symmetry": "Bu (⊥ b)", "relative_intensity": 3, "raman_active": false, "kinetic_energy": "F 95%"}, {"frequency_cm-1": 209, "symmetry": "Au (∥ b)", "relative_intensity": 50, "raman_active": false, "kinetic_energy": "F 90%"}, {"frequency_cm-1": 223, "symmetry": "Bg", "relative_intensity": null, "raman_active": true, "kinetic_energy": "F 93%", "motion": "stretches Ga–F"}, {"frequency_cm-1": 239, "symmetry": "Au (∥ b)", "relative_intensity": 17, "raman_active": false, "kinetic_energy": "F 99%"}, {"frequency_cm-1": 260, "symmetry": "Ag", "relative_intensity": null, "raman_active": true, "kinetic_energy": "F 95%"}, {"frequency_cm-1": 277, "symmetry": "Bg", "relative_intensity": null, "raman_active": true, "kinetic_energy": "F 100%"}, {"frequency_cm-1": 287, "symmetry": "Bu (⊥ b)", "relative_intensity": 3, "raman_active": false, "kinetic_energy": "F 74%, Ti 25%"}, {"frequency_cm-1": 296, "symmetry": "Au (∥ b)", "relative_intensity": 3, "raman_active": false, "kinetic_energy": "F 57%, Ti 39%"}, {"frequency_cm-1": 307, "symmetry": "Bu (⊥ b)", "relative_intensity": 7, "raman_active": false, "kinetic_energy": "F 76%, Ti 23%"}, {"frequency_cm-1": 310, "symmetry": "Ag", "relative_intensity": null, "raman_active": true, "kinetic_energy": "F 56%, Ga 44%"}, {"frequency_cm-1": 326, "symmetry": "Bu (⊥ b)", "relative_intensity": 65, "raman_active": false, "kinetic_energy": "F 83%", "motion": "stretches Ga–F"}, {"frequency_cm-1": 346, "symmetry": "Ag", "relative_intensity": null, "raman_active": true, "kinetic_energy": "F 79%, Ga 21%"}, {"frequency_cm-1": 377, "symmetry": "Ag", "relative_intensity": null, "raman_active": true, "kinetic_energy": "F 90%", "motion": "stretches Ga–F"}, {"frequency_cm-1": 455, "symmetry": "Bg", "relative_intensity": null, "raman_active": true, "kinetic_energy": "F 98%", "motion": "stretches Ti–F"}, {"frequency_cm-1": 457, "symmetry": "Ag", "relative_intensity": null, "raman_active": true, "kinetic_energy": "F 98%", "motion": "stretches Ti–F and Ga–F"}, {"frequency_cm-1": 458, "symmetry": "Bu (⊥ b)", "relative_intensity": 73, "raman_active": false, "kinetic_energy": "F 71%, Ga 18%", "motion": "stretches Ga–F"}, {"frequency_cm-1": 506, "symmetry": "Bu (⊥ b)", "relative_intensity": 72, "raman_active": false, "kinetic_energy": "F 54%, Ti 44%", "motion": "stretches Ti–F"}, {"frequency_cm-1": 529, "symmetry": "Bu (⊥ b)", "relative_intensity": 34, "raman_active": false, "kinetic_energy": "F 63%, Ti 34%", "motion": "stretches Ti–F"}, {"frequency_cm-1": 536, "symmetry": "Ag", "relative_intensity": null, "raman_active": true, "kinetic_energy": "F 82%, Ga 18%", "motion": "stretches Ga–F"}, {"frequency_cm-1": 543, "symmetry": "Au (∥ b)", "relative_intensity": 100, "raman_active": false, "kinetic_energy": "F 50%, Ti 45%", "motion": "stretches Ti–F"}, {"frequency_cm-1": 612, "symmetry": "Ag", "relative_intensity": null, "raman_active": true, "kinetic_energy": "F 100%", "motion": "stretches Ti–F and Ga–F"}]}, "structure": {"cell": {"a": 8.358, "b": 6.844, "c": 5.111, "beta": 92.55}, "sites": [["Ga", "4i", 0.4448, 0, 0.7793], ["Ti", "2a", 0, 0, 0], ["F", "4i", 0.2053, 0, 0.8646], ["F", "4i", 0.3609, 0, 0.4353], ["F", "8j", 0.0649, 0.1973, 0.2379]], "relaxed_in": "r²SCAN+U (U = 1.4 eV on Ti)", "starting_structure": "a calculated one from the Alexandria database"}, "ground_state": {"method": "r²SCAN+U", "program": "dft", "energy_above_hull_meV_per_atom": 91, "magnetic_order": "none"}, "notes_on_the_results": {"notes": ["The Born charges, as means over directions and each element's atoms, are 2.87 for Ga, 4.96 for Ti and −1.34 for F. A line's dipole needn't follow from the mean Born charges, since their principal values run from 3.60 to 6.06 for Ti and from −3.17 to −0.54 for F."]}, "run_times": {"this_property": ["r²SCAN+U DFPT Γ-point phonons, permittivity and Born charges with their ground state (11 atoms, 96 k-points, further k-points of its own for the field's response): 27 s on 16 vCPUs (AMD EPYC)."]}}